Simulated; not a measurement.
{"formula": "Pr3Ni", "space_group": "Pnma", "property": "magnetic ground state among collinear orders", "method": {"name": "r²SCAN", "program": "our DFT code", "known_error": "On metals with no moment on V to Ni or in an f shell in our tests, it told rightly whether a magnet has a net moment or is an antiferromagnet in 4 of 7, gave moments to 7 of 18 that have no magnetic order, and made weak magnets' moments several times too large. Its competing phases and elements may have used one too. Put on one zero, their energies agreed within 0.13 meV per atom in nine of ten, but about one magnetic run in fifty ended in another state."}, "notes": ["The polarisation is averaged over about 0.1 eV.", "Pr is calculated as trivalent, with its 4f electrons held in the core, so their moment and levels are left out. Its PAW file is pslibrary's, regenerated with an added f projector that was set by agreement with VASP."], "caution": "Some of these results are doubtful; see the notes after them.", "structure": {"cell": {"a": 7.067, "b": 10.141, "c": 6.609}, "sites": [["Pr", "4c", 0.0351, 0.25, 0.1454], ["Pr", "8d", 0.1714, 0.0683, 0.6778], ["Ni", "4c", 0.3856, 0.25, 0.935]], "relaxed_in": "r²SCAN", "starting_structure": "a calculated one from the Materials Project"}, "values": {"magnetic_order_without_4f_moments": "ferromagnetic", "kind_of_order_is_decided_in_this_method": false, "net_moment_without_4f_moments_μB_per_formula_unit": 0.2, "magnetisation_without_4f_moments_T": 0.02, "spin_polarisation_at_fermi_level_percent_without_4f_moments": 13}, "ground_state": {"method": "r²SCAN", "program": "our DFT code", "energy_above_hull_meV_per_atom": 0}, "notes_on_the_results": {"notes": ["Its only moments lie outside the 4f shells of Pr. The real crystal's order would be set by the 4f moments, which are left out.", "The magnetic order is undecided, since a rougher run with opposed spins, which are slight within the atomic spheres, ended near or below parallel spins and wasn't followed up. The values are for the lowest of the other states. The moment lies between the atoms. DFT often gives a metal weak moments, outside its 4f shells, that the real one lacks, so this one's may not be real. In the real crystal, ordered 4f spins can induce such weak moments, and set their order.", "No state is clearly lower than this one, of those found from ten collinear starts. One rougher run, whose opposed spins are slight within the atomic spheres, ended 0.4 meV per Pr below parallel spins, and isn't counted among the other states."]}}